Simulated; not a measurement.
{"formula": "Mg3ZnO4", "space_group": "Cm", "property": "surface energy and band edges", "of": {"face": "(1 0 -1)", "terminations": ["Mg2O2, with MgZnO2 at 0.94 Å beneath it as cut", "MgZnO2, with Mg2O2 at 0.94 Å beneath it as cut"]}, "method": {"name": "r²SCAN on a slab, with HSE06 for the band edges that are marked so", "program": "dft", "known_error": "In our tests on ten faces, ionisation energies were on average 0.4 eV off in HSE06 and 0.8 in r²SCAN, and up to 1.1 and 1.7 too low (MgO), and seven faces' affinities 0.3 and 0.4 eV off on average, and up to 0.9 and 1.2; the surface energy is untested."}, "notes": ["The band edges are the crystal's own, and leave out the face's states in the gap, which either side may hold.", "The cut breaks 9.0 Mg–O (1.96 to 1.97 Å) and 3.0 Zn–O (1.97 Å) bonds per nm², for the two new faces together.", "The slab's two sides differ, so its energy and stress are their means, and any pair of numbers is in the order of the terminations.", "The slab is bare and stoichiometric. A learned potential (PET-OMat) chose its cut and starting positions, from which r²SCAN relaxed it, with its middle held. A reconstruction may have been missed.", "The remaining notes are on the crystal's structure and ground state.", "The gap in r²SCAN is typically 20 to 30% too narrow, by our tests."], "caution": "Some of these results are doubtful; see the notes after them.", "structure": {"cell": {"a": 11.656, "b": 3.274, "c": 5.655, "beta": 119}, "sites": [["Mg", "2a", 0, 0, 0], ["Mg", "2a", 0.2488, 0, 0.915], ["Mg", "2a", 0.498, 0, 0.5028], ["Zn", "2a", 0.7461, 0, 0.4172], ["O", "2a", 0.0554, 0, 0.723], ["O", "2a", 0.3032, 0, 0.3046], ["O", "2a", 0.5503, 0, 0.2197], ["O", "2a", 0.8053, 0, 0.8086]], "relaxed_in": "r²SCAN", "starting_structure": "an ordered model of a disordered alloy, made by putting other elements into a structure from the Materials Project or the Crystallography Open Database and relaxing it with the learned potential PET-OMat", "slab": {"atoms": 48, "thickness_A": 17.0, "surface_cell": {"a": 3.27, "b": 10.2, "gamma": 90.0}}}, "values": {"mean_surface_energy_J_per_m2": 1.4, "ionisation_energy_eV": [5.62, 6.24], "electron_affinity_eV": [2.42, 3.03], "ionisation_energy_hse06_eV": [6.43, 6.99], "electron_affinity_hse06_eV": [2.1, 2.67], "filled_surface_states_above_valence_top_eV": 0.55, "mean_tensile_surface_stress_averaged_over_directions_N_per_m": -1.2, "outer_atoms_move_out_from_slab_middle_A": [{"Mg": -0.2, "O": -0.05}, {"Mg": -0.22, "O": -0.08, "Zn": -0.31}]}, "ground_state": {"method": "r²SCAN", "program": "dft", "energy_above_hull_meV_per_atom": 82, "magnetic_order": "none"}, "notes_on_the_results": {"notes": ["The surface stress isn't converged with thickness: a thinner slab gives -0.9 N/m.", "The remaining notes are on the crystal's structure and ground state.", "Another structure of this formula, one from the Materials Project in space group Pm-3m, lies 60 meV per atom below the crystal."]}, "run_times": {"this_property": ["The learned potential PET-OMat, first guess at the structure, which DFT may not use (8 atoms): 8 s on 4 vCPUs (Intel Xeon).", "The learned potential PET-OMat, screening and relaxations of candidate slabs, 5 runs (at most 128 atoms): from 26 s (1 face) to 4.2 min (14 faces) on 16 vCPUs (AMD EPYC), summing to 7.1 min.", "r²SCAN single point, 16 runs: from 14 s (32 atoms, 16 k-points, cell with vacuum) to 2.4 min (40 atoms, 153 k-points, cell with vacuum) on 16 vCPUs (AMD EPYC), summing to 9.2 min.", "r²SCAN single point, 8 runs: from 8 s (8 atoms, 144 k-points) to 34 s (32 atoms, 14 k-points, cell with vacuum) on 4 vCPUs (AMD EPYC), summing to 1.9 min.", "r²SCAN relaxation in a fixed cell, 6 runs (cell with vacuum): from 13 s (32 atoms, 10 k-points, 4 steps) to 45 s (48 atoms, 9 k-points, 5 steps) on 16 vCPUs, summing to 2.8 min.", "r²SCAN single point with band energies, 3 runs (cell with vacuum): from 32 s (48 atoms, 14 k-points, bands at 23 k-points) to 90 s (88 atoms, 8 k-points, bands at 22 k-points) on 16 vCPUs (AMD EPYC), summing to 2.8 min.", "r²SCAN single point with band energies, 2 runs (8 atoms, bands at 1 k-point): 6 s (48 k-points) and 6 s (80 k-points) on 4 vCPUs (AMD EPYC).", "HSE06 single point (8 atoms, 48 k-points): 7 s on 16 vCPUs (AMD EPYC).", "HSE06 single point, 3 runs (cell with vacuum): from 3.0 min (32 atoms, 4 k-points) to 7.5 min (56 atoms, 6 k-points) on 16 vCPUs (AMD EPYC), summing to 14 min.", "Together these used 9.7 vCPU-hours.", "These runs were for 6 cuts of its faces together."]}}